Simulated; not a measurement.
{"series": "Cl on C's site in different crystals, at a charge of −1, as a scatterer of heat", "what_changes": "the host, in order of its own conductivity", "about": "These values are gathered from the members' own records, and the series may have further members that aren't given here. A pair of members is compared in the methods that have both. The methods disagree on it if two put it in opposite orders, each by more than any stated margin, and it's otherwise too close to tell if one is within that margin. Signs are counted likewise. A percentage is null where the mean size is within the margin. Agreement between methods doesn't show that they're right.", "quantities": [{"quantity": "the thermal resistivity that 1e20 defects per cm³ add at 300 K, in m K/kW", "methods_and_checks": ["Each value is from VASP's force constants in that method, our T-matrix for one defect, and phono3py's Boltzmann equation, with our own sum over the three lowest branches. HSE06 and PBEsol take part of their force constants from r²SCAN, so the three aren't independent. Scattering by free carriers is left out, and for dopants that give them the measured added resistivity is typically four times r²SCAN's. For other impurities r²SCAN's is typically off by a factor of 1.6, either way. Both missed our pass mark of 1.5. Defects nearly always lower the conductivity, so the tally of signs says little here."], "members": [{"member": "4H-SiC", "note": "It's at 2b (0.3333, 0.6667, 0.4381).", "r²SCAN": 2.54, "HSE06": 2.5, "PBEsol": 3.2}, {"member": "diamond", "note": "It's rough in PBEsol, for a reason that its own record gives.", "r²SCAN": 1.46, "HSE06": 1.3, "PBEsol": 1.59}], "agreement": {"all methods": {"on_each_member's_sign": {"agree": 2, "disagree": 0}, "on_each_pair's_order": {"agree": 1, "disagree": 0}}, "HSE06 against r²SCAN": {"on_each_member's_sign": {"agree": 2, "disagree": 0}, "on_each_pair's_order": {"agree": 1, "disagree": 0}, "mean_difference": -0.1, "mean_absolute_difference_as_percent_of_the_mean_size": 5.0, "mean_absolute_difference_in_changes_between_members_as_percent_of_their_mean_size": 11.1}, "PBEsol against r²SCAN": {"on_each_member's_sign": {"agree": 2, "disagree": 0}, "on_each_pair's_order": {"agree": 1, "disagree": 0}, "mean_difference": 0.395, "mean_absolute_difference_as_percent_of_the_mean_size": 19.8, "mean_absolute_difference_in_changes_between_members_as_percent_of_their_mean_size": 49.1}}}, {"quantity": "the fall in the conductivity, as a mean over directions, at 300 K with 1e20 defects per cm³, in per cent", "methods_and_checks": ["Each value is from VASP's force constants in that method, our T-matrix for one defect, and phono3py's Boltzmann equation, with our own sum over the three lowest branches. HSE06 and PBEsol take part of their force constants from r²SCAN, so the three aren't independent. Scattering by free carriers is left out, and for dopants that give them the measured added resistivity is typically four times r²SCAN's. For other impurities r²SCAN's is typically off by a factor of 1.6, either way. Both missed our pass mark of 1.5. Defects nearly always lower the conductivity, so the tally of signs says little here."], "members": [{"member": "4H-SiC", "note": "It's at 2b (0.3333, 0.6667, 0.4381).", "r²SCAN": 51.1, "HSE06": 53.2, "PBEsol": 57.0}, {"member": "diamond", "note": "It's rough in PBEsol, for a reason that its own record gives.", "r²SCAN": 76.7, "HSE06": 76.5, "PBEsol": 77.9}], "agreement": {"margin": 1.0, "all methods": {"on_each_member's_sign": {"agree": 2, "disagree": 0}, "on_each_pair's_order": {"agree": 1, "disagree": 0}}, "HSE06 against r²SCAN": {"on_each_member's_sign": {"agree": 2, "disagree": 0}, "on_each_pair's_order": {"agree": 1, "disagree": 0}, "mean_difference": 0.95, "mean_absolute_difference_as_percent_of_the_mean_size": 1.8, "mean_absolute_difference_in_changes_between_members_as_percent_of_their_mean_size": 9.0}, "PBEsol against r²SCAN": {"on_each_member's_sign": {"agree": 2, "disagree": 0}, "on_each_pair's_order": {"agree": 1, "disagree": 0}, "mean_difference": 3.55, "mean_absolute_difference_as_percent_of_the_mean_size": 5.6, "mean_absolute_difference_in_changes_between_members_as_percent_of_their_mean_size": 18.4}}}, {"quantity": "the guest's mean stiffness against being moved alone, as a change in per cent from that of the atom that it replaces", "methods_and_checks": ["Each value is from VASP's force constants in that method, our T-matrix for one defect, and phono3py's Boltzmann equation, with our own sum over the three lowest branches. HSE06 and PBEsol take part of their force constants from r²SCAN, so the three aren't independent. Scattering by free carriers is left out, and for dopants that give them the measured added resistivity is typically four times r²SCAN's. For other impurities r²SCAN's is typically off by a factor of 1.6, either way. Both missed our pass mark of 1.5."], "members": [{"member": "4H-SiC", "note": "It's at 2b (0.3333, 0.6667, 0.4381).", "r²SCAN": -58.0, "HSE06": -58.0, "PBEsol": -61.0}, {"member": "diamond", "note": "It's rough in PBEsol, for a reason that its own record gives.", "r²SCAN": -47.0, "HSE06": -47.0, "PBEsol": -50.0}], "agreement": {"margin": 2.0, "all methods": {"on_each_member's_sign": {"agree": 2, "disagree": 0}, "on_each_pair's_order": {"agree": 1, "disagree": 0}}, "HSE06 against r²SCAN": {"on_each_member's_sign": {"agree": 2, "disagree": 0}, "on_each_pair's_order": {"agree": 1, "disagree": 0}, "mean_difference": 0.0, "mean_absolute_difference_as_percent_of_the_mean_size": 0.0, "mean_absolute_difference_in_changes_between_members_as_percent_of_their_mean_size": 0.0}, "PBEsol against r²SCAN": {"on_each_member's_sign": {"agree": 2, "disagree": 0}, "on_each_pair's_order": {"agree": 1, "disagree": 0}, "mean_difference": -3.0, "mean_absolute_difference_as_percent_of_the_mean_size": 5.7, "mean_absolute_difference_in_changes_between_members_as_percent_of_their_mean_size": 0.0}}}]}